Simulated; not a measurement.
{"formula": "Rh3SeI7", "space_group": "P3m1", "property": "electric field gradients and quadrupole couplings", "method": {"name": "r²SCAN+rVV10", "program": "dft", "known_error": "In our tests on 74 crystals, 83 quadrupole couplings of various elements lay typically 10% from the measured ones, and within 25% four times in five, though small ones can be far off."}, "notes": ["The gradients are for atoms at rest. Vzz is the tensor's principal value of largest size. A coupling is the size of eQVzz/h, for the isotope's tabulated quadrupole moment Q (Stone, IAEA, INDC(NDS)-0833, 2021). A site's number counts its element's sites in the structure's order.", "Spin–orbit coupling is left out, which can move the gradients at and beside I. In our tests it moved some heavy elements' by next to nothing, and Bi's in Bi₂Se₃ by over half.", "The remaining notes are on the crystal's structure and ground state.", "With spin–orbit coupling a gap in r²SCAN+rVV10 is usually too narrow, so it needn't be nearer the real one than the gap without."], "caution": "Some of these results are doubtful; see the notes after them.", "values": {"sites": {"Rh": {"Vzz_1e21_V_per_m2": -1.09, "asymmetry": 0.82}, "Se": {"Vzz_1e21_V_per_m2": -8.97, "asymmetry": 0.0}, "I1": {"Vzz_1e21_V_per_m2": -10.4, "asymmetry": 0.0, "Vzz_axis": "along c", "isotope": "127I", "quadrupole_coupling_size_MHz": 174, "highest_NQR_line_MHz": 52.1}, "I2": {"Vzz_1e21_V_per_m2": -64.4, "asymmetry": 0.28, "Vzz_axis": "at 89° to its shortest bond (to Rh)", "isotope": "127I", "quadrupole_coupling_size_MHz": 1071, "highest_NQR_line_MHz": 316}, "I3": {"Vzz_1e21_V_per_m2": -67.8, "asymmetry": 0.02, "Vzz_axis": "at 90° to its shortest bond (to Rh)", "isotope": "127I", "quadrupole_coupling_size_MHz": 1128, "highest_NQR_line_MHz": 338}}}, "structure": {"cell": {"a": 7.765, "c": 6.24}, "sites": [["Rh", "3d", 0.1618, 0.8382, 0], ["Se", "1a", 0, 0, 0.1906], ["I", "1b", "1/3", "2/3", 0.7679], ["I", "3d", 0.4974, 0.5026, 0.2393], ["I", "3d", 0.839, 0.161, 0.7545]], "relaxed_in": "r²SCAN+rVV10", "starting_structure": "a calculated one, made by putting other elements into a structure from the Materials Project or the Crystallography Open Database and relaxing it with the learned potential PET-OMat"}, "ground_state": {"method": "r²SCAN+rVV10", "program": "dft", "energy_above_hull_meV_per_atom": 36, "magnetic_order": "none"}, "notes_on_the_results": {"notes": ["By Löwdin's projections, I1's p orbital along the axis of Vzz holds 1.72 electrons, and the two across it 1.66 each on average; I2's p orbital along the axis of Vzz holds 1.96 electrons, and the two across it 1.58 each on average; I3's p orbital along the axis of Vzz holds 1.97 electrons, and the two across it 1.56 each on average. These counts move charge from anions to cations, so they compare only between sites with like neighbours, and to about 0.03 electron. In our tests such counts followed large changes of a gradient, but not always those of about 10%.", "Where the asymmetry is near 1, Vzz's sign and axis say little.", "The remaining notes are on the crystal's structure and ground state.", "In our tests on compounds of Rh, Ir, Pd, Pt or Au with oxygen or a halogen, so narrow a gap in r²SCAN+rVV10 was typically 45 to 65% narrower than HSE06's, which may itself be too wide."]}, "run_times": {"this_property": ["r²SCAN+rVV10 single point with electric field gradients (11 atoms, 150 k-points): 50 s on 4 vCPUs (Intel Xeon).", "r²SCAN+rVV10 single point (11 atoms, 150 k-points): 76 s on 4 vCPUs (Intel Xeon).", "Together these used 8.4 vCPU-minutes."]}}